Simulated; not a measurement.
{"formula": "HgIn2Te4", "space_group": "I-4", "property": "the band gap as a Kohn–Sham gap plus an explicit derivative discontinuity", "method": {"name": "the GLLB-SC potential, starting from the crystal as relaxed in r²SCAN+rVV10", "program": "GPAW 26.7.0", "run_in": "GLLB-SC", "in_general": "Kuisma and colleagues' potential (2010) models exact exchange, and jumps when an electron is added. It runs self-consistently on the ground state's structure, in any antiferromagnetic order, without spin–orbit coupling. Against measured gaps (Tran and Blaha's list, 2017), at measured cells, ours err by 0.35 eV without bias for 29 common s–p semiconductors. They average 0.8 eV too high for 19 wide-gap insulators, and 0.9 too low for four copper(I) compounds. GPAW gives the levels and the discontinuity, and our own scripts find the band edges. Any check in JDFTx uses pseudopotentials from an atomic solver of our own, since it can't read GPAW's files.", "caveats": ["Two orderings of Hg and In have been reported. This is the one in I-4, and the one in I-42m is calculated apart."]}, "structure": {"cell": {"a": 6.284, "c": 12.457}, "sites": [["Hg", "2a", 0, 0, 0], ["In", "2b", 0, 0, 0.5], ["In", "2c", 0, 0.5, 0.25], ["Te", "8g", 0.2221, 0.2732, 0.6383]], "relaxed_in": "r²SCAN+rVV10", "starting_structure": "a measured one from the Crystallography Open Database"}, "values": {"band_gap_in_GLLB-SC_in_eV": 1.17, "excess_of_the_least_direct_gap_over_the_band_gap_in_GLLB-SC_in_eV": 0}, "notes_on_the_results": {"notes": ["Band gap in GLLB-SC, by GPAW, on the structure that r²SCAN+rVV10 gave: 1.17 eV, direct, at Γ.", "The Kohn–Sham levels lie 0.82 eV apart, and the derivative discontinuity raises the empty ones by 0.35 eV.", "Band gap in r²SCAN+rVV10 itself, by our DFT code in the ground state: 0.96 eV, direct, at Γ."]}, "run_times": {"this_calculation": ["GPAW, GLLB-SC ground state and band-edge search (7 atoms, 75 k-points): 2.2 min on 16 vCPUs (Intel Xeon)."]}}